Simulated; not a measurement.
{"material": "CuZn(110) on CoSi(110) (FeSi structure)", "family": "metal films on silicides and a germanide", "design": {"metal": "CuZn(110)", "substrate": "CoSi(110)"}, "interface": "CuZn(110) on CoSi(110) (FeSi structure)", "metal_structure": "caesium chloride", "model": "A clean film on a clean face, at 0 K. It is strained to a common cell with at least six of its atoms to a layer, and never to a smaller one or a multiple of that, even where the two lattices match, so it usually meets the face at many different sites. The work of adhesion is the work to part them, or twice the metal's surface energy if that is less. The contact angle follows from it by the Young–Dupré equation.", "method": "r²SCAN+rVV10 with PAW at 450 eV, in the DFT code. The learned potential PET-MAD searched for the face's reconstruction and the film's placing, and DFT relaxed the lowest that it found, with the ceramic's lower half held and the film's outer layers rigid. There is no dipole correction. Each material's crystal and surface energy, and an insulator's band edges, were calculated once beforehand, and aren't among this design's timed runs.", "check_against_measurements": {"summary": "No measurement of wetting was found for these crystals, so the values are unchecked. On insulating oxides and halides, the same method's changes were 0.73 J/m² off, against 0.84 for predicting none.", "properties": {}}, "warnings": ["The film is perfectly ordered, and none of its elements is let gather at a face. Its contact angle is only formal."], "work_of_adhesion_J_per_m2": 2.62, "work_to_part_J_per_m2": 2.62, "work_to_part_before_sides_relax_J_per_m2": 3.21, "work_to_part_by_PET_MAD_J_per_m2": 2.2, "contact_angle_degrees": 51, "metal_surface_energy_J_per_m2": 1.61, "ceramic_surface_energy_mean_of_both_faces_J_per_m2": 2.45, "first_layer_above_highest_ceramic_atom_angstrom": 1.53, "first_layer_to_nearest_ceramic_atom": {"Cu–Si": {"least_angstrom": 2.21, "mean_angstrom": 2.39}, "Cu–Co": {"least_angstrom": 2.48, "mean_angstrom": 2.67}, "Zn–Si": {"least_angstrom": 2.31, "mean_angstrom": 2.5}, "Zn–Co": {"least_angstrom": 2.55, "mean_angstrom": 2.67}}, "in_the_top_angstrom_of_a_cell_of_the_bare_face": "2 Si and 1 Co", "area_angstrom2": 108.3, "film_principal_strains": [0.0037, 0.0037], "angle_as_laid_between_film_shortest_in_plane_bond_and_face_shortest_repeat_degrees": 15.8, "k_mesh": [3, 2, 1], "crystals": ["CoSi is indexed in P213, with a = 4.376 Å, as DFT relaxed it. It started from the Crystallography Open Database's entry 1010036, which PET-MAD relaxed first.", "CuZn is indexed in Pm-3m, with a = 2.906 Å, as DFT relaxed it. It started from the Crystallography Open Database's entry 9008814, which PET-MAD relaxed first."], "structure_relaxed_by_PET_MAD": {"cell_angstrom": [[0.0, 8.751, 0.0], [-12.376, 0.0, 0.0], [0.0, 0.0, 27.604]], "elements": ["Si", "Si", "Si", "Si", "Co", "Co", "Co", "Co", "Si", "Si", "Si", "Si", "Co", "Co", "Co", "Co", "Co", "Co", "Co", "Co", "Co", "Co", "Co", "Co", "Si", "Si", "Si", "Si", "Si", "Si", "Si", "Si", "Si", "Si", "Si", "Si", "Co", "Co", "Co", "Co", "Si", "Si", "Si", "Si", "Co", "Co", "Co", "Co", "Co", "Co", "Co", "Co", "Co", "Co", "Co", "Co", "Si", "Si", "Si", "Si", "Si", "Si", "Si", "Si", "Si", "Si", "Si", "Si", "Co", "Co", "Co", "Co", "Si", "Si", "Si", "Si", "Co", "Co", "Co", "Co", "Co", "Co", "Co", "Co", "Co", "Co", "Co", "Co", "Si", "Si", "Si", "Si", "Si", "Si", "Si", "Si", "Zn", "Zn", "Zn", "Zn", "Zn", "Zn", "Zn", "Zn", "Zn", "Cu", "Cu", "Cu", "Cu", "Cu", "Cu", "Cu", "Cu", "Cu", "Zn", "Zn", "Zn", "Zn", "Zn", "Zn", "Zn", "Zn", "Zn", "Cu", "Cu", "Cu", "Cu", "Cu", "Cu", "Cu", "Cu", "Cu", "Zn", "Zn", "Zn", "Zn", "Zn", "Zn", "Zn", "Zn", "Zn", "Cu", "Cu", "Cu", "Cu", "Cu", "Cu", "Cu", "Cu", "Cu", "Zn", "Zn", "Zn", "Zn", "Zn", "Zn", "Zn", "Zn", "Zn", "Cu", "Cu", "Cu", "Cu", "Cu", "Cu", "Cu", "Cu", "Cu"], "positions_angstrom": [[-2.959, 2.656, 5.5], [-9.147, 2.656, 5.5], [-2.959, 7.032, 5.5], [-9.147, 7.032, 5.5], [-2.418, 0.489, 6.094], [-8.607, 0.489, 6.094], [-2.418, 4.865, 6.094], [-8.607, 4.865, 6.094], [-0.535, 1.741, 6.042], [-6.723, 1.741, 6.042], [-0.535, 6.117, 6.042], [-6.723, 6.117, 6.042], [-0.067, 3.885, 6.728], [-6.255, 3.885, 6.728], [-0.067, 8.261, 6.728], [-6.255, 8.261, 6.728], [-4.607, 1.748, 6.892], [-10.795, 1.748, 6.892], [-4.607, 6.123, 6.892], [-10.795, 6.123, 6.892], [-2.205, 2.664, 7.656], [-8.393, 2.664, 7.656], [-2.205, 7.04, 7.656], [-8.393, 7.04, 7.656], [-4.101, 3.984, 7.426], [-10.289, 3.984, 7.426], [-4.101, 8.36, 7.426], [-10.289, 8.36, 7.426], [-1.541, 0.422, 8.167], [-7.729, 0.422, 8.167], [-1.541, 4.798, 8.167], [-7.729, 4.798, 8.167], [-12.348, 2.6, 8.536], [-6.16, 2.6, 8.536], [-12.348, 6.976, 8.536], [-6.16, 6.976, 8.536], [-5.522, 0.472, 9.136], [-11.71, 0.472, 9.136], [-5.522, 4.848, 9.136], [-11.71, 4.848, 9.136], [-3.682, 1.784, 9.112], [-9.87, 1.784, 9.112], [-3.682, 6.16, 9.112], [-9.87, 6.16, 9.112], [-3.094, 3.92, 9.768], [-9.282, 3.92, 9.768], [-3.094, 8.296, 9.768], [-9.282, 8.296, 9.768], [-1.536, 1.729, 10.033], [-7.728, 1.736, 10.033], [-1.541, 6.107, 10.038], [-7.723, 6.113, 10.029], [-5.294, 2.656, 10.656], [-11.485, 2.661, 10.668], [-5.29, 7.035, 10.67], [-11.489, 7.033, 10.669], [-0.965, 3.973, 10.675], [-7.147, 3.974, 10.662], [-0.961, 8.342, 10.668], [-7.146, 8.353, 10.668], [-4.657, 0.415, 11.245], [-10.84, 0.425, 11.257], [-4.648, 4.796, 11.269], [-10.85, 4.795, 11.252], [-3.103, 2.598, 11.618], [-9.278, 2.623, 11.654], [-3.091, 6.973, 11.668], [-9.292, 6.984, 11.616], [-2.435, 0.453, 12.174], [-8.626, 0.489, 12.164], [-2.436, 4.842, 12.198], [-8.635, 4.853, 12.161], [-0.545, 1.801, 12.28], [-6.735, 1.811, 12.303], [-0.564, 6.172, 12.306], [-6.727, 6.192, 12.273], [-0.008, 3.923, 12.873], [-6.189, 3.941, 12.835], [0.014, 8.295, 12.886], [-6.207, 8.32, 12.882], [-4.596, 1.685, 13.083], [-10.793, 1.728, 13.104], [-4.611, 6.069, 13.138], [-10.803, 6.092, 13.096], [-2.24, 2.633, 13.716], [-8.381, 2.746, 13.805], [-2.179, 7.068, 13.823], [-8.405, 7.076, 13.708], [-4.124, 3.901, 13.818], [-10.278, 3.983, 13.736], [-4.1, 8.308, 13.72], [-10.267, 8.325, 13.728], [-1.496, 0.528, 14.214], [-7.79, 0.482, 14.214], [-1.58, 4.737, 14.264], [-7.674, 4.956, 14.188], [-9.218, 8.028, 16.02], [-7.696, 3.894, 16.257], [-6.034, 8.777, 15.843], [-12.138, 6.842, 15.176], [-10.244, 2.553, 15.768], [-14.446, 5.99, 16.184], [-13.294, 11.036, 15.931], [-17.461, 5.137, 15.782], [-16.132, 10.141, 15.622], [-8.085, 10.276, 16.193], [-7.197, 6.457, 15.969], [-6.042, 2.521, 14.968], [-11.617, 9.26, 15.432], [-9.771, 5.665, 15.546], [-13.901, 8.349, 16.245], [-11.939, 4.38, 15.516], [-16.368, 7.452, 15.892], [-15.374, 3.689, 15.994], [-9.801, 9.749, 17.94], [-8.475, 5.908, 17.98], [-6.826, 10.87, 18.072], [-12.416, 9.024, 17.988], [-11.058, 5.001, 17.814], [-15.24, 7.791, 18.119], [-13.801, 4.077, 17.954], [-5.586, 6.986, 17.89], [-16.714, 3.007, 17.931], [-7.636, 8.395, 17.943], [-6.261, 4.632, 18.049], [-17.168, 9.337, 17.926], [-10.5, 7.374, 17.998], [-9.113, 3.36, 18.07], [-13.003, 6.58, 18.014], [-11.737, 2.65, 17.858], [-16.018, 5.37, 17.945], [-14.652, 10.33, 17.923], [-9.047, 7.93, 20.049], [-7.672, 4.04, 20.049], [-6.297, 8.902, 20.049], [-11.797, 6.958, 20.049], [-10.422, 3.068, 20.049], [-14.548, 5.985, 20.049], [-13.172, 10.847, 20.049], [-17.298, 5.013, 20.049], [-15.923, 9.875, 20.049], [-8.36, 10.361, 20.049], [-6.984, 6.471, 20.049], [-5.609, 2.582, 20.049], [-11.11, 9.388, 20.049], [-9.735, 5.499, 20.049], [-13.86, 8.416, 20.049], [-12.485, 4.527, 20.049], [-16.61, 7.444, 20.049], [-15.235, 3.554, 20.049], [-9.735, 9.875, 22.104], [-8.36, 5.985, 22.104], [-6.984, 10.847, 22.104], [-12.485, 8.902, 22.104], [-11.11, 5.013, 22.104], [-15.235, 7.93, 22.104], [-13.86, 4.04, 22.104], [-5.609, 6.958, 22.104], [-16.61, 3.068, 22.104], [-7.672, 8.416, 22.104], [-6.297, 4.527, 22.104], [-17.298, 9.388, 22.104], [-10.422, 7.444, 22.104], [-9.047, 3.554, 22.104], [-13.172, 6.471, 22.104], [-11.797, 2.582, 22.104], [-15.923, 5.499, 22.104], [-14.548, 10.361, 22.104]]}, "structure_relaxed_by_DFT": {"cell_angstrom": [[0.0, 8.751, 0.0], [-12.376, 0.0, 0.0], [0.0, 0.0, 27.604]], "elements": ["Si", "Si", "Si", "Si", "Co", "Co", "Co", "Co", "Si", "Si", "Si", "Si", "Co", "Co", "Co", "Co", "Co", "Co", "Co", "Co", "Co", "Co", "Co", "Co", "Si", "Si", "Si", "Si", "Si", "Si", "Si", "Si", "Si", "Si", "Si", "Si", "Co", "Co", "Co", "Co", "Si", "Si", "Si", "Si", "Co", "Co", "Co", "Co", "Co", "Co", "Co", "Co", "Co", "Co", "Co", "Co", "Si", "Si", "Si", "Si", "Si", "Si", "Si", "Si", "Si", "Si", "Si", "Si", "Co", "Co", "Co", "Co", "Si", "Si", "Si", "Si", "Co", "Co", "Co", "Co", "Co", "Co", "Co", "Co", "Co", "Co", "Co", "Co", "Si", "Si", "Si", "Si", "Si", "Si", "Si", "Si", "Zn", "Zn", "Zn", "Zn", "Zn", "Zn", "Zn", "Zn", "Zn", "Cu", "Cu", "Cu", "Cu", "Cu", "Cu", "Cu", "Cu", "Cu", "Zn", "Zn", "Zn", "Zn", "Zn", "Zn", "Zn", "Zn", "Zn", "Cu", "Cu", "Cu", "Cu", "Cu", "Cu", "Cu", "Cu", "Cu", "Zn", "Zn", "Zn", "Zn", "Zn", "Zn", "Zn", "Zn", "Zn", "Cu", "Cu", "Cu", "Cu", "Cu", "Cu", "Cu", "Cu", "Cu", "Zn", "Zn", "Zn", "Zn", "Zn", "Zn", "Zn", "Zn", "Zn", "Cu", "Cu", "Cu", "Cu", "Cu", "Cu", "Cu", "Cu", "Cu"], "positions_angstrom": [[-2.959, 2.656, 5.5], [-9.147, 2.656, 5.5], [-2.959, 7.032, 5.5], [-9.147, 7.032, 5.5], [-2.418, 0.489, 6.094], [-8.607, 0.489, 6.094], [-2.418, 4.865, 6.094], [-8.607, 4.865, 6.094], [-0.535, 1.741, 6.042], [-6.723, 1.741, 6.042], [-0.535, 6.117, 6.042], [-6.723, 6.117, 6.042], [-0.067, 3.885, 6.728], [-6.255, 3.885, 6.728], [-0.067, 8.261, 6.728], [-6.255, 8.261, 6.728], [-4.607, 1.748, 6.892], [-10.795, 1.748, 6.892], [-4.607, 6.123, 6.892], [-10.795, 6.123, 6.892], [-2.205, 2.664, 7.656], [-8.393, 2.664, 7.656], [-2.205, 7.04, 7.656], [-8.393, 7.04, 7.656], [-4.101, 3.984, 7.426], [-10.289, 3.984, 7.426], [-4.101, 8.36, 7.426], [-10.289, 8.36, 7.426], [-1.541, 0.422, 8.167], [-7.729, 0.422, 8.167], [-1.541, 4.798, 8.167], [-7.729, 4.798, 8.167], [-12.348, 2.6, 8.536], [-6.16, 2.6, 8.536], [-12.348, 6.976, 8.536], [-6.16, 6.976, 8.536], [-5.522, 0.472, 9.136], [-11.71, 0.472, 9.136], [-5.522, 4.848, 9.136], [-11.71, 4.848, 9.136], [-3.682, 1.784, 9.112], [-9.87, 1.784, 9.112], [-3.682, 6.16, 9.112], [-9.87, 6.16, 9.112], [-3.094, 3.92, 9.768], [-9.282, 3.92, 9.768], [-3.094, 8.296, 9.768], [-9.282, 8.296, 9.768], [-1.537, 1.737, 10.045], [-7.728, 1.748, 10.044], [-1.541, 6.116, 10.053], [-7.725, 6.121, 10.041], [-5.291, 2.658, 10.661], [-11.482, 2.662, 10.673], [-5.287, 7.037, 10.673], [-11.485, 7.032, 10.672], [-0.968, 3.976, 10.671], [-7.148, 3.981, 10.661], [-0.962, 8.345, 10.667], [-7.15, 8.356, 10.662], [-4.663, 0.42, 11.238], [-10.842, 0.429, 11.259], [-4.649, 4.798, 11.267], [-10.857, 4.802, 11.249], [-3.102, 2.596, 11.619], [-9.284, 2.619, 11.655], [-3.09, 6.968, 11.666], [-9.295, 6.982, 11.619], [-2.45, 0.447, 12.172], [-8.642, 0.482, 12.154], [-2.45, 4.83, 12.195], [-8.652, 4.851, 12.16], [-0.544, 1.798, 12.264], [-6.744, 1.816, 12.287], [-0.576, 6.173, 12.302], [-6.728, 6.194, 12.257], [-0.013, 3.923, 12.873], [-6.193, 3.946, 12.843], [0.012, 8.293, 12.884], [-6.212, 8.321, 12.883], [-4.595, 1.675, 13.095], [-10.798, 1.724, 13.126], [-4.612, 6.061, 13.145], [-10.811, 6.088, 13.114], [-2.228, 2.619, 13.725], [-8.381, 2.76, 13.818], [-2.181, 7.075, 13.834], [-8.393, 7.082, 13.715], [-4.12, 3.89, 13.798], [-10.29, 3.984, 13.714], [-4.11, 8.3, 13.696], [-10.278, 8.316, 13.729], [-1.488, 0.519, 14.192], [-7.804, 0.495, 14.188], [-1.587, 4.736, 14.248], [-7.687, 4.966, 14.166], [-9.18, 8.0, 15.999], [-7.685, 3.88, 16.206], [-6.058, 8.734, 15.779], [-12.105, 6.844, 15.213], [-10.233, 2.613, 15.757], [-14.454, 5.991, 16.145], [-13.278, 11.012, 15.886], [-17.422, 5.167, 15.732], [-16.111, 10.133, 15.594], [-8.104, 10.273, 16.155], [-7.19, 6.411, 15.952], [-6.05, 2.459, 14.938], [-11.541, 9.248, 15.524], [-9.763, 5.636, 15.537], [-13.889, 8.353, 16.204], [-11.966, 4.385, 15.503], [-16.341, 7.493, 15.868], [-15.359, 3.675, 15.982], [-9.817, 9.742, 17.872], [-8.497, 5.938, 17.931], [-6.821, 10.876, 18.003], [-12.445, 9.053, 17.958], [-11.046, 4.988, 17.783], [-15.237, 7.802, 18.067], [-13.788, 4.082, 17.9], [-5.568, 6.998, 17.818], [-16.732, 3.035, 17.878], [-7.618, 8.402, 17.904], [-6.276, 4.666, 17.973], [-17.175, 9.354, 17.839], [-10.564, 7.383, 17.88], [-9.1, 3.361, 18.015], [-12.988, 6.575, 17.937], [-11.735, 2.658, 17.784], [-16.01, 5.385, 17.894], [-14.678, 10.363, 17.858], [-9.045, 7.925, 19.97], [-7.67, 4.035, 19.97], [-6.295, 8.897, 19.97], [-11.795, 6.952, 19.97], [-10.42, 3.063, 19.97], [-14.546, 5.98, 19.97], [-13.17, 10.842, 19.97], [-17.296, 5.008, 19.97], [-15.921, 9.87, 19.97], [-8.357, 10.356, 19.97], [-6.982, 6.466, 19.97], [-5.607, 2.577, 19.97], [-11.108, 9.383, 19.97], [-9.732, 5.494, 19.97], [-13.858, 8.411, 19.97], [-12.483, 4.521, 19.97], [-16.608, 7.439, 19.97], [-15.233, 3.549, 19.97], [-9.732, 9.87, 22.025], [-8.357, 5.98, 22.025], [-6.982, 10.842, 22.025], [-12.483, 8.897, 22.025], [-11.108, 5.008, 22.025], [-15.233, 7.925, 22.025], [-13.858, 4.035, 22.025], [-5.607, 6.952, 22.025], [-16.608, 3.063, 22.025], [-7.67, 8.411, 22.025], [-6.295, 4.522, 22.025], [-17.296, 9.383, 22.025], [-10.42, 7.439, 22.025], [-9.045, 3.549, 22.025], [-13.17, 6.466, 22.025], [-11.795, 2.577, 22.025], [-15.92, 5.494, 22.025], [-14.545, 10.356, 22.025]]}, "run_times": ["search of a film's placings with PET-MAD (168 atoms): 205 s on 16 vCPUs (AMD EPYC).", "r²SCAN+rVV10 relaxation of a slab, 5 runs (72 to 168 atoms): 67 to 681 s each on 16 vCPUs (AMD EPYC, Intel Xeon)."]}